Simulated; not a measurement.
{"formula": "Y2NiIr4Ga3", "space_group": "P-4m2", "property": "magnetic ground state among collinear orders", "method": {"name": "r²SCAN", "program": "dft", "known_error": "On metals of V to Ni other than oxides and halides in our tests, it told rightly whether a magnet has a net moment or is an antiferromagnet in 82 of 96, made strong magnets' net moments 14% too large on average, and gave moments to 13 of 22 that have no magnetic order. Its competing phases and elements may have used any of our builds. Put on one zero, their energies agreed within 0.13 meV per atom in nine of ten, but about one magnetic run in fifty ended in another state."}, "notes": ["The moments are spins alone, and a site's is that within a sphere whose radius is about 0.4 of its atom's shortest bond.", "A label such as Ir3 counts that element's sites, in the structure's order.", "The values with spin–orbit coupling rest on a further run, with no atom moved and the spins started along c. All the others leave it out.", "Moments that are too large can reverse the polarisation's sign, as they do in iron.", "In our tests r²SCAN made most magnetic metals' net moments too large, a few by over half. A weak moment can be several times too large, and even a large one may not be real."], "caution": "Some of these results are doubtful; see the notes after them.", "values": {"magnetic_order": "ferromagnetic", "kind_of_order_is_decided_in_this_method": false, "net_moment_μB_per_formula_unit": 0.74, "magnetisation_T": 0.049, "site_moments_μB": {"Ni": 0.57, "Ir3": 0.11}, "spin_polarisation_at_fermi_level_percent": -27, "with_spin_orbit": {"sizes_of_spin_moments_μB": {"Ni": 0.57}, "net_spin_moment_μB_per_formula_unit": 0.79}, "without_it_on_the_same_k_points": {"sizes_of_spin_moments_μB": {"Ni": 0.58}, "net_spin_moment_μB_per_formula_unit": 0.83}, "list_of_orders": [{"order": "parallel spins", "energy_meV_per_magnetic_atom": 0}, {"order": "spins opposed in none of the Ni–Ni pairs at 4.08 Å and all at 10.46 Å", "energy_meV_per_magnetic_atom": 1.9}, {"order": "spins opposed in 1/4 of the Ni–Ni pairs at 4.08 Å and none at 10.46 Å (0.4 μB on Ni)", "energy_meV_per_magnetic_atom": 15.3}, {"order": "no moments", "energy_meV_per_magnetic_atom": 26}]}, "structure": {"cell": {"a": 4.078, "c": 10.462}, "sites": [["Y", "2g", 0, 0.5, 0.2501], ["Ni", "1a", 0, 0, 0], ["Ir", "1c", 0.5, 0.5, 0.5], ["Ir", "1d", 0, 0, 0.5], ["Ir", "2g", 0, 0.5, 0.8656], ["Ga", "1b", 0.5, 0.5, 0], ["Ga", "2g", 0, 0.5, 0.6338]], "relaxed_in": "r²SCAN", "starting_structure": "a calculated one from the Alexandria database"}, "ground_state": {"method": "r²SCAN", "program": "dft", "energy_above_hull_meV_per_atom": 80}, "notes_on_the_results": {"notes": ["By their coarse meshes of k-points, the list's energies can be several meV off.", "The polarisation is averaged over about 0.1 eV, and is negative since it favours the minority spin.", "The magnetic order is undecided, since the lowest states are too close to rank with confidence. One of them has opposed spins and no net moment, and the values are for another.", "This is the lowest state found from eight collinear starts. The list's distances and energies, per Ni, are from rougher runs with fewer k-points, on the structure relaxed from parallel spins. With the full k-points, and relaxed only where that promised a gain, the best other state lies 2.0 meV per Ni higher. The list leaves out further states, from +27 up."]}}